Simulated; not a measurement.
{"formula": "TiNiZn2", "space_group": "F-43m", "property": "orbital make-up of the electronic states", "method": {"name": "r²SCAN, with Löwdin's projections of the states", "program": "our DFT code", "known_error": "In our tests on 61 crystals, our DFT code and VASP agreed within 0.05 eV on a centre and 1 point on a share nine times in ten, but another choice of orbitals often changes a share by 10 to 60% of itself, and typically moves a centre by 0.1 eV, or by 0.3 for an early metal's d and 0.7 for a metal's p."}, "notes": ["Our DFT code projects the states on free atoms' orbitals, made orthogonal by Löwdin's method, and our own script averages over energy, so counts and shares are approximate.", "A shell's centre is the mean energy of the middle 80% of its filled states, over all its element's atoms, and its marks are the means around their 10% and 90% points. Its count includes its share of the bonds, so a formally empty shell has one too.", "In our tests against measurement (in arXiv:1505.05245 and arXiv:2007.11150), r²SCAN put the d states of Zn and Cd 1.6 to 3.2 eV too high.", "Energies are from the Fermi level, and states are counted down to −12 eV, or −17 for Ti 3d and Zn 3d. A shell may have gaps between its marks, so its centre is a mean and needn't be a level. Weight in a distant band can pull a mark far out, and the centre too.", "Densities of states are of both spins, and are converged to about 5%, except beside narrow peaks and in dips. Those at the Fermi level are averaged over about 0.1 eV, so beside a steep edge they take in its tail.", "The rest of the states lies in shells that aren't named, such as most elements' outer s, or in no orbital, as between the atoms. Most metals' empty p shells aren't projected on, so their neighbours' counts and shares take in part of that weight."], "values": {"filled_shells": {"Ti 3d": {"electrons_per_atom": 3.4, "centre_eV": -1.74, "lower_mark_eV": -5.1, "upper_mark_eV": -0.2}, "Ni 3d": {"electrons_per_atom": 8.9, "centre_eV": -1.94, "lower_mark_eV": -3.0, "upper_mark_eV": -1.0}, "Zn 3d": {"electrons_per_atom": 9.9, "centre_eV": -7.47, "lower_mark_eV": -7.9, "upper_mark_eV": -6.9}}, "states_at_the_fermi_level_per_eV_per_atom": 0.42, "mean_states_per_eV_per_atom_in_ranges_from_the_fermi_level": {"−1.5 to 0 eV": 0.69, "−0.3 to 0 eV": 0.72, "0 to 0.3 eV": 0.23, "0 to 1.5 eV": 0.5}, "shares_at_the_fermi_level_percent": {"Ti 3d": 62, "Ni 3d": 19, "Zn 3d": 2, "the rest": 17}, "states_at_the_fermi_level_per_eV_per_atom_of_its_element": {"Ti 3d": 1.04, "Ni 3d": 0.33, "Zn 3d": 0.015}}, "structure": {"cell": {"a": 5.944}, "sites": [["Ti", "4a", 0, 0, 0], ["Ni", "4c", 0.25, 0.25, 0.25], ["Zn", "4b", 0.5, 0.5, 0.5], ["Zn", "4d", 0.75, 0.75, 0.75]], "relaxed_in": "r²SCAN", "starting_structure": "a calculated one from the Open Quantum Materials Database"}, "ground_state": {"method": "r²SCAN", "program": "our DFT code", "energy_above_hull_meV_per_atom": 22, "magnetic_order": "none"}, "notes_on_the_results": {"notes": ["Within 1.5 eV of the Fermi level the density of states, per eV and atom and averaged over about 0.1 eV, is highest (2.10) at the upper end of that range. Within 1.5 eV of the Fermi level it is lowest (0.17) at +0.25 eV."]}, "run_times": {"this_property": ["Our DFT code, r²SCAN single point with density of states (4 atoms, 10×10×10 k-mesh, 19×19×19 k-mesh for the density of states): 8 s on 4 vCPUs (AMD EPYC)."]}}